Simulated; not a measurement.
{"formula": "Ba3InGa2O8", "space_group": "C2/m", "property": "Bader charges", "method": {"name": "r²SCAN, with Bader's analysis of the density", "program": "our DFT code", "known_error": "In our tests on over 100 crystals, our DFT code's and VASP's mean charges of an element differed by 0.01 e in the median, and by about 0.3 e at most, in perchlorates, where our DFT code's match a calculation with all the electrons."}, "notes": ["Sites are numbered by element in the order of the structure's list, and are given only where an element's atoms differ by 0.05 e or more.", "A Bader charge is not an oxidation state: in a salt it's usually smaller, and in an alloy it also counts how the atoms share the space.", "Our own script averages the atoms' charges, and gives any maximum of the density on a bond between two like atoms of a non-metal or metalloid to those atoms.", "The remaining notes are on the crystal's structure and ground state.", "Where the moments lie on non-metals, the gap in r²SCAN can be far narrower than a hybrid functional's.", "r²SCAN can choose the wrong magnetic order, or give one to a crystal that really has none."], "caution": "The crystal's structure or ground state is in some doubt; see the notes after the results.", "structure": {"cell": {"a": 10.165, "b": 5.835, "c": 7.467, "beta": 93.72}, "sites": [["Ba", "2a", 0, 0, 0], ["Ba", "4i", 0.3334, 0, 0.3398], ["In", "2c", 0, 0, 0.5], ["Ga", "4i", 0.3388, 0, 0.7707], ["O", "4i", 0.1597, 0, 0.7173], ["O", "4i", 0.3868, 0, 0.0111], ["O", "8j", 0.0951, 0.2473, 0.3404]], "relaxed_in": "r²SCAN", "starting_structure": "a calculated one from the Alexandria database"}, "values": {"mean_charges_e": {"Ba": 1.59, "In": 2.0, "Ga": 1.87, "O": -1.31}, "charges_of_unlike_sites_e": {"Ba1": 1.64, "Ba2": 1.57, "O1": -1.38, "O2": -1.08, "O3": -1.4}, "mean_basin_volumes_Å3": {"Ba": 23.9, "In": 11.2, "Ga": 8.7, "O": 15.1}}, "ground_state": {"method": "r²SCAN", "program": "our DFT code", "energy_above_hull_meV_per_atom": 73, "magnetic_order": "ferromagnetic", "kind_of_order_is_decided_in_this_method": false}, "notes_on_the_results": {"notes": ["The remaining notes are on the crystal's structure and ground state.", "The crystal's relaxation began in space group P-3m1 with 14 atoms in the primitive cell, and didn't keep that symmetry.", "The magnetic order is undecided, since the lowest states are too close to rank with confidence.", "The gap depends on the order: in r²SCAN and on the same k-points, another state, with opposed spins and no net moment, has a gap that is 0.09 eV wider."]}, "run_times": {"this_property": ["Our DFT code, r²SCAN single point with Bader charges (28 atoms, 288 k-points, spin-polarised): 3.9 min on 16 vCPUs (Intel Xeon)."]}}